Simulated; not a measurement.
{"conductor": "Mo (bcc)", "boundary": "Σ11 (113)[1-10] symmetric tilt boundary", "disorientation_deg": 50.5, "guest": "Ti", "series": ["The resistance that guests add to the Σ11 (113)[1-10] symmetric tilt boundary of Mo (bcc)", "The resistance that Ti adds to conductors' grain boundaries"], "method": "Landauer transmission at zero bias between two semi-infinite perfect crystals, from plane-wave PAW DFT in our DFT code, in r²SCAN, PBEsol and LAK (the meta-GGA of Lebeda, Aschebrock and Kümmel), all on one structure. The junction's potential comes from a slab of 104 atoms, with about 15 Å or more of each crystal, k-points that span 38 Å or more, a Gaussian smearing of 0.1 eV and no search for lower electronic states. Each crystal's potential comes from a bulk run of its own. The plane waves fade out smoothly around 450 eV in r²SCAN, 330 eV in PBEsol and 570 eV in LAK. The conductance per area, G, is averaged over the electrons' energies at 300 K, with the atoms at rest, and is summed over 1,057 inequivalent k-points in r²SCAN, which the program refined. With G₁ and G₂ the perfect crystals' ballistic conductances, the specific resistance is 1/G − (1/G₁ + 1/G₂)/2, a formula that takes the arriving electrons' directions to be randomised. 1 fΩ m² is 10⁻¹⁵ Ω m². Those sizes and methods are of the cell with 3.04 guests per nm². The clean boundary has the same cutoffs, in its own repeat.", "structure_found_by": "The clean boundary is flat, ordered and at 0 K. 5,109 trials on interatomic potentials, ranked by the learned potential PET-MAD, proposed its forms. r²SCAN relaxed the best in a periodic bicrystal, whose boundaries are about 14 Å apart, and this is the lowest that ended soundly, or the simplest that ties with it. It was then set between two perfect crystals at r²SCAN's lattice, which were held at the offset of that bicrystal's grains, and r²SCAN relaxed the 19 Å between them again, in a slab with about 7 Å or more of each. At 1.01 guests per nm², a learned potential proposed the guest's sites, r²SCAN relaxed 7 of them, and the lowest sound one was taken. Each denser cell starts from that site in a smaller repeat, with no new search, so it needn't be the lowest form at its coverage, and whether it would form wasn't calculated. Every cell was relaxed as a bicrystal with guests at one of its two boundaries, whose grains could part and slide, and then between perfect crystals as the clean one was. The guests are an ordered array, and not a random one. The dilute guest had no moment over 0.1 μB, so no cell has spin.", "tests": "On 15 ordered grain boundaries in 11 conductors, 25 Å of each crystal in the slab changed the resistance by at most 0.5%. Relaxing a region about 10 Å thicker around each of those boundaries changed its resistance by at most 2%. As a second code, SIESTA with TBtrans repeated 200 of our smaller ordered boundaries in PBEsol, on the same structures and by the same formula. Of those, 95 had a guest, and 183 were drawn at random. It gave no result on 2 more. Our DFT code's whole resistance differed from SIESTA's by a median 1.3%, and by at most 20%. In seven null tests, in which the guest was the host's own atom in a shaken supercell, the resistance came within 1.5% of the clean boundary's, and our margin for a real change is twice that. Without the refined run, what the guests add in the main method moved by a median 0.2% of the clean boundary's resistance, and by at most 3%, in 51 cells of 19 cases. A null test at copper's coherent twin was then 3.6% off, so without that run the margin is 7% at a boundary that reflects under a tenth.", "lab_check": "We found no usable measurement of what a known amount of an impurity adds to a boundary's resistance. On elemental metals' clean boundaries this method missed its lab check, as in earlier studies, since real polycrystals resisted up to several times as much.", "the_dilute_site": {"about": "In r²SCAN, PBEsol and RPBE, on r²SCAN's structures, scaled to each method's lattice, at a fixed length and at 0 K. A negative energy favours the boundary over the guest's lowest site in the bulk. In 20 tests, twice the area moved such an energy by about 0.04 eV on average (3 to 6% of the mean size), and by 0.2 eV at most. The lab check above isn't of these energies.", "sort": "in place of Mo", "distance_from_the_boundary's_plane_A": 0.23, "segregation_energy_eV": {"r²SCAN": -0.28, "PBEsol": -0.2, "RPBE": -0.27}}, "by_coverage": [{"guests_per_nm2": 1.01, "guests'_spacing_along_their_rows_and_between_those_A": [10.0, 9.9], "doubts": ["Some of these results are doubtful; see the notes after them."], "results": {"r²SCAN": {"specific_resistance_fOhm_m2": 0.854, "conductance_per_fOhm_m2": 0.5973, "perfect_crystal's_ballistic_conductance_per_fOhm_m2": 1.22, "percent_of_channels_reflected": 51.0, "program's_estimate_of_the_k_sum's_error_in_the_conductance_percent": 0.9}, "PBEsol": {"specific_resistance_fOhm_m2": 0.81, "conductance_per_fOhm_m2": 0.6236, "perfect_crystal's_ballistic_conductance_per_fOhm_m2": 1.26, "percent_of_channels_reflected": 50.5, "program's_estimate_of_the_k_sum's_error_in_the_conductance_percent": 0.9}, "LAK": {"specific_resistance_fOhm_m2": 0.908, "conductance_per_fOhm_m2": 0.5686, "perfect_crystal's_ballistic_conductance_per_fOhm_m2": 1.18, "percent_of_channels_reflected": 51.6, "program's_estimate_of_the_k_sum's_error_in_the_conductance_percent": 0.8}}, "clean_boundary's_specific_resistance_fOhm_m2": {"r²SCAN": 0.858, "PBEsol": 0.817, "LAK": 0.91}, "added_resistance_fOhm_m2": {"r²SCAN": -0.004, "PBEsol": -0.007, "LAK": -0.002}, "added_as_percent_of_the_clean": {"r²SCAN": 0, "PBEsol": -1, "LAK": 0}, "agreement": "The change is within our margin of 3% in every method.", "in_r²SCAN": {"guest's_neighbours_within_1.25_times_its_shortest_bonds_A": {"Mo": [2.68, 3.01, 3.01, 3.03, 3.12, 3.12, 3.12, 3.14, 3.18, 3.21, 3.21, 3.27, 3.27, 3.27, 3.27]}, "widening_over_the_clean_boundary_A": 0.01, "grains'_slide_from_the_start_A": 0.03, "largest_change_in_a_distance_under_3.5_A_from_the_start_A": 0.04, "guest's_Bader_charge_e": 1.31}, "notes_on_the_results": {"doubts": ["In r²SCAN and PBEsol and LAK this cell or the clean one lacks the second, refined self-consistent run, so their difference is less sure.", "In the transmission's longer slab r²SCAN leaves a force of 0.14 eV/Å on a relaxed atom."]}}, {"guests_per_nm2": 3.04, "guests'_spacing_along_their_rows_and_between_those_A": [4.5, 7.4], "doubts": ["Some of these results are doubtful; see the notes after them."], "results": {"r²SCAN": {"specific_resistance_fOhm_m2": 0.817, "conductance_per_fOhm_m2": 0.6112, "perfect_crystal's_ballistic_conductance_per_fOhm_m2": 1.22, "percent_of_channels_reflected": 49.9, "program's_estimate_of_the_k_sum's_error_in_the_conductance_percent": 0.8}, "PBEsol": {"specific_resistance_fOhm_m2": 0.777, "conductance_per_fOhm_m2": 0.6362, "perfect_crystal's_ballistic_conductance_per_fOhm_m2": 1.26, "percent_of_channels_reflected": 49.4, "program's_estimate_of_the_k_sum's_error_in_the_conductance_percent": 0.8}, "LAK": {"specific_resistance_fOhm_m2": 0.87, "conductance_per_fOhm_m2": 0.5814, "perfect_crystal's_ballistic_conductance_per_fOhm_m2": 1.18, "percent_of_channels_reflected": 50.6, "program's_estimate_of_the_k_sum's_error_in_the_conductance_percent": 0.8}}, "clean_boundary's_specific_resistance_fOhm_m2": {"r²SCAN": 0.858, "PBEsol": 0.817, "LAK": 0.91}, "added_resistance_fOhm_m2": {"r²SCAN": -0.041, "PBEsol": -0.04, "LAK": -0.04}, "added_as_percent_of_the_clean": {"r²SCAN": -5, "PBEsol": -5, "LAK": -4}, "agreement": "All 3 methods with a value have it lower the resistance, by 4% to 5%.", "in_r²SCAN": {"guest's_neighbours_within_1.25_times_its_shortest_bonds_A": {"Mo": [2.65, 3.03, 3.03, 3.08, 3.09, 3.15, 3.16, 3.16, 3.17, 3.18, 3.18, 3.26, 3.26, 3.27, 3.27]}, "widening_over_the_clean_boundary_A": 0.03, "grains'_slide_from_the_start_A": 0.11, "largest_change_in_a_distance_under_3.5_A_from_the_start_A": 0.07, "guest's_Bader_charge_e": 1.31}, "notes_on_the_results": {"doubts": ["In r²SCAN and PBEsol and LAK this cell or the clean one lacks the second, refined self-consistent run, so their difference is less sure.", "In the transmission's longer slab r²SCAN leaves a force of 0.16 eV/Å on a relaxed atom."]}}], "the_boundary": {"about": "In r²SCAN, for the clean boundary in the periodic bicrystal. A bond joins atoms within 3.8 Å. An atom is disturbed if its neighbours lie, as a root mean square, over a tenth of the shortest bond from their places in either grain.", "lattice_constants_A": [3.151, 3.151, 3.151], "energy_J_m2": 2.032, "excess_volume_A3_per_A2": 0.28, "repeat's_area_A2": 32.9, "the_boundary's_plane_is": "no mirror or glide plane", "disturbed_atoms_per_nm2": 27.3, "net_bonds_missing_per_nm2": 12.1, "shortest_distances_A": {"bicrystal": {"Mo–Mo": 2.47}, "bulk": {"Mo–Mo": 2.73}}}, "structure_at_3.04_guests_per_nm2": {"guest's_place_among_the_atoms_between_counted_from_0": 19, "repeat_in_the_plane_A": [[4.4559, 0.0, 0.0], [-2.2279, 7.3892, 0.0]], "lower_crystal": {"fills_the_heights_below_A": 3.886, "vectors_A": [[-4.4559, 0.0, 0.0], [-2.2279, -7.3892, 0.0], [0.0, -2.687, 0.475]], "atoms_A": [["Mo", 1.115, 3.752, 6.973]]}, "atoms_between_A": [["Mo", 1.115, 5.097, 4.11], ["Mo", 1.115, 2.404, 4.597], ["Mo", -1.113, 7.102, 5.069], ["Mo", -1.113, 4.417, 5.551], ["Mo", 3.343, 1.732, 6.009], ["Mo", 1.115, 6.43, 6.501], ["Mo", 1.115, 3.746, 6.967], ["Mo", 1.115, 1.058, 7.457], ["Mo", -1.113, 5.751, 7.93], ["Mo", 3.343, 3.084, 8.4], ["Mo", 3.343, 0.396, 8.856], ["Mo", 1.115, 5.073, 9.371], ["Mo", 1.115, 2.435, 9.793], ["Mo", -1.113, 7.072, 10.282], ["Mo", -1.113, 4.403, 10.869], ["Mo", 3.343, 1.761, 11.182], ["Mo", 1.115, 6.367, 11.633], ["Mo", 1.115, 3.759, 12.309], ["Mo", 1.115, 1.057, 12.477], ["Ti", -1.113, 5.65, 13.762], ["Mo", 3.343, 3.0, 13.776], ["Mo", 3.343, 0.315, 13.776], ["Mo", 1.115, 1.063, 15.071], ["Mo", 1.115, 3.762, 15.243], ["Mo", 1.115, 6.371, 15.917], ["Mo", 3.343, 1.764, 16.368], ["Mo", -1.113, 4.408, 16.682], ["Mo", -1.113, 7.076, 17.269], ["Mo", 1.115, 2.439, 17.752], ["Mo", 1.115, 5.076, 18.181], ["Mo", 3.343, 0.4, 18.691], ["Mo", 3.343, 3.089, 19.152], ["Mo", -1.113, 5.755, 19.619], ["Mo", 1.115, 1.06, 20.097], ["Mo", 1.115, 3.748, 20.575], ["Mo", 1.115, 6.431, 21.053], ["Mo", 3.343, 1.734, 21.54], ["Mo", -1.113, 4.42, 21.999], ["Mo", -1.113, 7.105, 22.481], ["Mo", 1.115, 2.409, 22.959]], "upper_crystal": {"fills_the_heights_above_A": 23.189, "vectors_A": [[4.4559, 0.0, 0.0], [2.2279, 7.3892, 0.0], [0.0, 2.687, 0.475]], "atoms_A": [["Mo", 1.115, 3.753, 20.576]]}}, "run_times": ["r²SCAN relaxation between two leads, in our DFT code (70 atoms): 14 s on one H200.", "r²SCAN relaxation of a bicrystal and its third vector, in our DFT code, 2 runs (168 atoms): 177 to 551 s each on 32 vCPUs (AMD EPYC, Intel Xeon).", "r²SCAN relaxation between two leads, in our DFT code, 2 runs (70 to 210 atoms): 163 to 704 s each on 32 vCPUs (AMD EPYC 9755, Intel Xeon).", "r²SCAN transmission in our DFT code (312 atoms): 392 s on one H100.", "PBEsol transmission in our DFT code (312 atoms): 412 s on one H100.", "LAK transmission in our DFT code (312 atoms): 516 s on one H100.", "r²SCAN transmission in our DFT code, 2 runs (104 atoms): 1,622 to 2,250 s each on 32 vCPUs (Intel Xeon).", "PBEsol transmission in our DFT code, 2 runs (104 atoms): 598 to 6,168 s each on 32 vCPUs (AMD EPYC, Intel Xeon).", "LAK transmission in our DFT code, 2 runs (104 atoms): 2,179 to 2,989 s each on 32 vCPUs (AMD EPYC, Intel Xeon).", "r²SCAN relaxation of a bicrystal and its third vector, in our DFT code, 2 runs (56 atoms): 43 to 197 s each on 16 vCPUs (AMD EPYC, AMD EPYC 9755)."]}